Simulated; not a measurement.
{"what": "The passage of one Ru atom through monolayer 1H-WS₂ with two neighbouring empty S columns.", "series": ["Metals through monolayer 1H-WS₂ with two neighbouring empty S columns (the metal changes)", "Ru through openings in monolayer 1H-WS₂ (the opening changes)"], "method": "Plane-wave PAW DFT in our DFT code, with a smooth cutoff about 450 eV, Gaussian smearing of 0.01 eV, a dipole correction and a search for lower electronic states at each minimum and top. Structures, and every value that names no other method, are from r²SCAN+rVV10 on Γ alone, at its own lattice constant. The values of HSE06+rVV10, rev-vdW-DF2, RPBE are single points at those structures, and not their own minima or saddles. HSE06's rVV10 has our DFT code's own fitted damping. RPBE has no dispersion. Each value under energies includes the change that r²SCAN+rVV10 gave on a Γ-centred 3×3 k-mesh. The periodic cell is neutral, with one guest, and the sheet free-standing, with no substrate, metal film or field. Energies are static, with no zero-point or thermal terms, and with collinear spin and no spin–orbit coupling.", "search": "The learned potential PET-MAD-S 1.6 proposed the structures: it dropped the atom on up to ten spots of each face (or of one, where they're alike) and put it at 16 random places in the sheet, all within 3.0 Å of the defect's middle, and relaxed 14 ways through, of which 1 had its minima relaxed in DFT. The minima and tops given here were then relaxed in r²SCAN+rVV10, with every atom free and the cell fixed, the tops by a climbing elastic band. The atom was also dropped into the widest channel, and straight over the potential's best landing, in r²SCAN+rVV10 itself. The path is the lowest over all those hops, which may be joined through copies by symmetry. Hops that looked far lower than the highest weren't climbed. No path was tried on which the atom stays behind in place of one of the sheet's, so a lower route may exist.", "lab_check": "The barriers are unchecked, as we found no measured one for a metal's passage through a known opening. Against related measurements, mostly on supported sheets or bulk crystals, r²SCAN+rVV10 missed two of our marks. Taking a top under the free atom's energy plus 0.3 eV as passable, it gave 4 of 5 reported outcomes (3 of them inferred with DFT's help), but not the only one that was blocked, Au at bilayer silica. For K on graphene it gave a binding 46% (0.46 eV) stronger, and a height just over 7% lower, than those on graphite, against marks of 25% and 7%. It met our marks on 6 bond lengths in graphene's holes (1.2% off on average; 4 are EXAFS fits of N-doped carbon powders) and on adatoms' sites and magnetism (5 of 6 right, but not Co's site).", "known_errors": "The search can miss a lower path or minimum. A second one, with other random starts and twice the effort, moved 5 of 58 random cases' barriers by over 0.1 eV: one down by 0.4 eV (53%), and four up by 8 to 14%. Another learned potential led DFT to a barrier over 0.1 eV lower in 2 of 27 (by 4 to 5%), and to such a deeper minimum in 1 of 28 (by 7% of its binding). Cells about twice as large moved 10 barriers by 0.05 eV on average (1.5% of their mean, but 45% of the smallest), and their binding energies by up to 7%, though the cases that depend most on the k-mesh weren't among them. In 4 cases VASP, on the same structures, differed by up to 0.02 eV in the barrier (at most 8%) and up to 0.13 eV in the binding energy (29% of that one).", "definitions": "A minimum counts if the guest has pulled none of the sheet's atoms from its place and lies within 3.8 Å of the defect's axis, or else only where no other was found. A landing is the lowest such one that an atom dropped from that side relaxed into, which can lie within the sheet, or at which the proposed paths stopped at over 2.1 Å from the middle on that side, if the way from there has the same top. A barrier is the path's top over that landing, so it leaves out the energy to get away again afterwards. The binding energy is the free atom's and the empty sheet's, less that of the deepest minimum that counts, which needn't lie on the path. A height is over the sheet's middle plane, as that lies about the atom. The solid metal is hcp Ru.", "empty_sheet": {"cell": "W27S50", "unstrained_lattice_constant_A": 3.17, "faces_are_alike": true, "widest_straight_channel_radius_to_the_nuclei_A": 1.65, "cell_moment_muB": {"r²SCAN+rVV10": 0.0, "HSE06+rVV10": 0.0, "rev-vdW-DF2": 0.0, "RPBE": 0.0}, "highest_filled_and_lowest_empty_level_from_the_upper_vacuum_eV": {"r²SCAN+rVV10": [-5.85, -5.03], "HSE06+rVV10": [-6.12, -4.89]}, "about": "This is the lowest form that was found from starts near the plain cut. One whose atoms have hopped to other sites could be lower.", "largest_move_as_the_opening_relaxed_A": 0.28}, "free_atom_moment_muB": {"r²SCAN+rVV10": 4.0, "HSE06+rVV10": 4.0, "rev-vdW-DF2": 4.0, "RPBE": 4.0}, "outcome": "In r²SCAN+rVV10 the cell's moment is 2 μB at the upper landing and 0 at the top, so the barrier assumes that the spin changes freely on the way. In r²SCAN+rVV10 the opening holds the atom 2.5 eV more tightly than the perfect sheet does, so getting away costs more than passing.", "energies": {"barrier_from_above_eV": {"r²SCAN+rVV10": 1.93, "HSE06+rVV10": 2.04, "rev-vdW-DF2": 1.68, "RPBE": 2.13}, "binding_energy_eV": {"r²SCAN+rVV10": 5.0, "HSE06+rVV10": 4.81, "rev-vdW-DF2": 5.15, "RPBE": 4.13}, "top_over_the_free_atom_eV": {"r²SCAN+rVV10": -3.07, "HSE06+rVV10": -2.76, "rev-vdW-DF2": -3.47, "RPBE": -1.99}, "deepest_minimum_over_the_solid_metal_eV": {"r²SCAN+rVV10": 1.67}, "top_over_the_solid_metal_eV": {"r²SCAN+rVV10": 3.6}, "deepest_minimum_over_an_adatom_on_the_perfect_sheet_eV": {"r²SCAN+rVV10": -2.47, "HSE06+rVV10": -2.58, "rev-vdW-DF2": -2.28, "RPBE": -2.2}, "top_over_an_adatom_on_the_perfect_sheet_eV": {"r²SCAN+rVV10": -0.54, "HSE06+rVV10": -0.54, "rev-vdW-DF2": -0.6, "RPBE": -0.06}}, "agreement": {"barrier_from_above": "The 4 functionals span 0.45 eV (23% of r²SCAN+rVV10's value), and agree on the sign.", "binding_energy": "The 4 functionals span 1.02 eV (20% of r²SCAN+rVV10's value), and agree on the sign.", "top_over_the_free_atom": "The 4 functionals span 1.48 eV (48% of r²SCAN+rVV10's value), and agree on the sign."}, "rates": {"about": "log₁₀ of the passages a second of an atom at the upper landing, by Arrhenius's law with an assumed, and not calculated, attempt frequency of 10¹³ per second. It leaves out getting away on the far side, and the atom's leaving by easier ways.", "at_100_C": {"r²SCAN+rVV10": -13.1, "HSE06+rVV10": -14.6, "rev-vdW-DF2": -9.7, "RPBE": -15.8, "spread_in_decades": 6.1}, "at_400_C": {"r²SCAN+rVV10": -1.4, "HSE06+rVV10": -2.3, "rev-vdW-DF2": 0.4, "RPBE": -2.9, "spread_in_decades": 3.4}}, "landing_from_above": {"height_A": 1.94, "nearest_neighbours_A": {"W": [2.5, 2.66, 2.67], "S": [2.66]}, "guest_hirshfeld_moment_muB": 1.76, "guest_bader_charge_e": 0.05, "largest_move_of_a_sheet_atom_A": 0.1, "cell_moment_muB": {"r²SCAN+rVV10": 2.0, "HSE06+rVV10": 2.0, "rev-vdW-DF2": 2.0, "RPBE": 2.0}, "highest_filled_and_lowest_empty_level_from_the_upper_vacuum_eV": {"r²SCAN+rVV10": [-5.2, -4.66], "HSE06+rVV10": [-5.6, -4.52]}}, "top_of_the_path": {"height_A": 0.34, "nearest_neighbours_A": {"W": [2.33, 2.36, 2.38, 3.1]}, "guest_hirshfeld_moment_muB": 0.52, "guest_bader_charge_e": -0.43, "sheet_bonds_opened": ["W–W from 2.84 to 3.99 Å"], "sheet_bonds_made": ["S–W from 3.93 to 2.61 Å"], "largest_move_of_a_sheet_atom_A": 1.24, "cell_moment_muB": {"r²SCAN+rVV10": 0.0, "HSE06+rVV10": 2.0, "rev-vdW-DF2": 0.0, "RPBE": 0.0}, "about_the_moments": "On the finer k-mesh r²SCAN+rVV10 gives the cell 2.0 μB, so these moments, and the splitting of any levels, come partly from the coarser one.", "highest_filled_and_lowest_empty_level_from_the_upper_vacuum_eV": {"r²SCAN+rVV10": [-5.57, -5.07], "HSE06+rVV10": [-5.83, -4.87]}, "energy_of_bending_the_sheet_alone_eV": 3.86}, "path": {"about": "From above to below, in r²SCAN+rVV10, without the finer mesh. Energies count from the landing from above, and the images' include the smearing's entropy.", "steps": [{"minimum_eV": 0.0, "height_A": 1.94, "nearest_neighbours_A": {"W": [2.5, 2.66, 2.67], "S": [2.66]}}, {"hop": "climbed", "top_eV": 1.87, "images_height_A": [1.94, 1.26, 0.85, 0.34, -0.14, -0.2, -0.69, -1.56, -1.94], "images_eV": [0.0, 0.82, 1.34, 1.87, 1.03, 0.97, 0.78, 0.31, 0.0], "images_cell_moment_muB": [2.0, 4.0, 0.0, 0.0, 0.0, 0.0, 0.0, 4.0, 2.0]}, {"minimum_eV": 0.0, "height_A": -1.94, "nearest_neighbours_A": {"W": [2.5, 2.66, 2.67], "S": [2.66]}}], "crosses_this_far_from_the_axis_A": 1.1}, "structures": {"about": "Cartesian positions in Å, from r²SCAN+rVV10, of the guest and of 24 of the sheet's atoms about its way.", "cell": [[14.265, 8.236, 0.0], [-14.265, 8.236, 0.0], [0.0, 0.0, 17.0]], "empty": ["W 3.91 -3.17 0.00", "W 2.15 -0.56 0.00", "S 3.81 -1.35 1.55", "S 3.81 -1.35 -1.55", "S -3.83 1.38 1.56", "S -3.83 1.38 -1.56", "W -0.69 -0.40 0.00", "W -2.21 2.18 0.00", "S -2.34 4.01 -1.55", "W 0.59 2.14 0.00", "S 2.17 1.25 1.56", "S 2.17 1.25 -1.56", "S 0.74 3.97 1.55", "S 0.74 3.97 -1.55", "W 3.87 2.24 0.00", "W -2.27 -3.11 0.00", "S -0.72 -4.00 1.56", "S -0.72 -4.00 -1.56", "W 0.79 -3.00 0.00", "S 2.30 -4.03 1.55", "S 2.30 -4.03 -1.55", "W -3.83 -0.41 0.00", "S -2.14 -1.23 1.59", "S -2.14 -1.23 -1.59"], "landing_from_above": ["Ru 0.50 -1.24 1.94", "W 3.92 -3.18 0.01", "W 2.19 -0.52 0.01", "S 3.83 -1.35 1.56", "S 3.83 -1.36 -1.55", "S -3.83 1.39 1.55", "S -3.84 1.39 -1.57", "W -0.72 -0.30 -0.03", "W -2.21 2.20 -0.02", "S -2.34 4.03 -1.56", "W 0.59 2.17 0.00", "S 2.18 1.28 1.57", "S 2.17 1.29 -1.56", "S 0.74 3.99 1.56", "S 0.74 3.99 -1.55", "W 3.88 2.25 0.00", "W -2.30 -3.13 0.00", "S -0.74 -4.02 1.57", "S -0.74 -4.03 -1.57", "W 0.78 -3.06 0.01", "S 2.32 -4.06 1.56", "S 2.34 -4.05 -1.55", "W -3.84 -0.42 -0.01", "S -2.14 -1.26 1.58", "S -2.19 -1.27 -1.59"], "top_of_the_path": ["Ru 0.10 -1.25 0.44", "W 3.95 -3.23 0.04", "W 2.35 -0.52 0.13", "S 3.93 -1.40 1.64", "S 3.85 -1.39 -1.51", "S -3.66 1.36 1.53", "S -3.87 1.35 -1.56", "W -1.52 0.46 0.34", "W -2.37 2.65 -0.13", "S -2.37 4.30 -1.77", "W 0.56 2.25 0.01", "S 2.23 1.36 1.57", "S 2.18 1.26 -1.49", "S 0.70 4.05 1.54", "S 0.74 4.00 -1.59", "W 3.90 2.25 0.01", "W -2.27 -3.20 0.07", "S -0.72 -4.20 1.61", "S -0.72 -4.10 -1.55", "W 0.90 -3.40 0.05", "S 2.44 -4.21 1.64", "S 2.43 -4.16 -1.58", "W -4.00 -0.56 0.03", "S -2.34 -1.42 1.74", "S -2.12 -1.19 -1.36"]}, "run_times": ["relaxation with r²SCAN+rVV10 in our DFT code (3 atoms): 5 s on 8 vCPUs (AMD EPYC).", "starting structures, relaxed by the learned potential PET-MAD-S 1.6 (77 atoms): 58 s on 4 vCPUs (AMD EPYC).", "r²SCAN+rVV10 relaxations in our DFT code, with searches for lower electronic states, 23 runs (77 to 78 atoms): 67 to 1,002 s each on 16 vCPUs (AMD EPYC, Intel Xeon).", "a search for resting places and paths, by the learned potential PET-MAD-S 1.6 (78 atoms): 1,688 s on 8 vCPUs (AMD EPYC).", "r²SCAN+rVV10 climbing elastic band in our DFT code, with a search for lower electronic states at its top (78 atoms): 1,871 s on 16 vCPUs (AMD EPYC).", "single points in our DFT code, with searches for lower electronic states, by r²SCAN+rVV10, rev-vdW-DF2, RPBE, 4 runs (1 to 78 atoms): 30 to 743 s each on 16 vCPUs (AMD EPYC).", "HSE06+rVV10 single point in our DFT code, started from r²SCAN+rVV10's, with searches for lower electronic states, 4 runs (1 to 78 atoms): 26 to 49 s each on one H200.", "single points in our DFT code, with searches for lower electronic states, by r²SCAN+rVV10 (77 atoms): 475 s on 16 vCPUs (AMD EPYC).", "r²SCAN+rVV10 relaxation of the solid metal in our DFT code (2 atoms): 10 s on 8 vCPUs (AMD EPYC)."]}